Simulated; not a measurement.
{"series": "The residual resistivity of Mo (bcc) with B between the sites", "what_changes": "their number", "about": "These values are gathered from the members' own records, and the series may have further members that aren't given here. A pair of members is compared in the methods that have both. The methods disagree on it if two put it in opposite orders, each by more than any stated margin, and it's otherwise too close to tell if one is within that margin. Signs are counted likewise. A percentage is null where the mean size is within the margin. Agreement between methods doesn't show that they're right.", "quantities": [{"quantity": "the residual resistivity, in µΩ·cm", "methods_and_checks": ["The Kubo–Greenwood formula on plane-wave DFT in VASP, with our own extrapolation from an added scattering rate η to none, in three random supercells of about 200 sites, with their atoms at rest after relaxations by a learned potential and then PBEsol. That potential alone chose the place between the sites. The cells' scatter leaves a value unsure by several per cent or more, in all the methods alike, so close members' order is unsure. We didn't calculate whether a crystal would hold so much disorder. We compared about 680 of our results with about 3 defects for each 100 sites, in PBEsol, with the dilute limit by another method and program, which they needn't match exactly. In hosts with ample carriers, about 530 defects with no spin gave a median of 0.99 times that limit, with four fifths between 0.78 and 1.22 times, and all between 0.3 and 2.5. Another 70 weak scatterers, whose limit is under 5 µΩ·cm, gave 0.8 to 2.3 times, and 34 that were run with spin 0.2 to 1.9. In semimetals and other hosts with few carriers, 46 gave 0.1 to 3.3 times. That leaves out the cases that we call unresolved and ten whose guests lay in another place, and no larger amount was compared. The functionals share these errors, so their spread is no bound on them. This method narrowly passed its lab check on crystals. r²SCAN (or PBEsol, for three with moments) was off by a factor of 1.32 on average, where our limit for passing is 1.35, against the measured residual resistivities of 21 crystals with 2 to 26% of vacancies or solutes. It gave 0.6 to 1.3 times the measured value, but 3.5 times for one nitride whose perfect crystal is unstable. It put in the right order all ten pairs that differ only in amount, and whose measured values differ by over 20%. None had interstitials or exchanged atoms, and none was of NiAl, TiN, Ru, Mo, Rh or Ir."], "members": [{"member": "3.0 for each 100 of all its sites", "r²SCAN": 16.8, "PBEsol": 16.3, "LDA": 16.1}, {"member": "6.0 for each 100 of all its sites", "r²SCAN": 32.3, "PBEsol": 30.9, "LDA": 30.5}, {"member": "12.0 for each 100 of all its sites", "r²SCAN": 59.6, "PBEsol": 57.3, "LDA": 56.6}], "agreement": {"margin": 2.0, "all methods": {"on_each_member's_sign": {"agree": 3, "disagree": 0}, "on_each_pair's_order": {"agree": 3, "disagree": 0}}, "PBEsol against r²SCAN": {"on_each_member's_sign": {"agree": 3, "disagree": 0}, "on_each_pair's_order": {"agree": 3, "disagree": 0}, "mean_difference": -1.4, "mean_absolute_difference_as_percent_of_the_mean_size": 3.9, "mean_absolute_difference_in_changes_between_members_as_percent_of_their_mean_size": 4.2}, "LDA against r²SCAN": {"on_each_member's_sign": {"agree": 3, "disagree": 0}, "on_each_pair's_order": {"agree": 3, "disagree": 0}, "mean_difference": -1.83, "mean_absolute_difference_as_percent_of_the_mean_size": 5.1, "mean_absolute_difference_in_changes_between_members_as_percent_of_their_mean_size": 5.4}}}]}